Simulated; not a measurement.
{"formula": "TbAuGe", "space_group": "P6_3mc", "property": "surface energy and work function", "of": {"face": "(1 0 -1 2)", "terminations": ["half a plane of Au, with Ge at 0.41 Å and 2 Tb at 0.63 Å beneath it as cut", "half a plane of Au, with Ge at 1.37 Å beneath it as cut"]}, "method": {"name": "r²SCAN on a slab", "program": "our DFT code", "known_error": "In our r²SCAN tests, work functions were 0.2 eV too low on average and up to 0.7 (37 faces of 16 crystals), and five elements' mean surface energies within 21% of measurement; compounds' are untested."}, "notes": ["The surface stress is rough: in our test on one face of a metal, it went from 0.8 to 1.9 N/m with the mesh and the thickness.", "The cut leaves half of one plane on each side, and a face that ends in a whole plane can have very different values.", "The cut breaks 14.8 Tb–Au (3.01 to 3.31 Å), 12.7 Tb–Ge (2.99 to 3.34 Å), 5.3 Au–Ge (2.62 Å) and 4.2 Tb–Tb (3.70 Å) bonds per nm², besides 3.2 Au–Ge (3.14 Å) contacts, for the two new faces together.", "The slab's two sides differ, so its energy and stress are their means, and any pair of numbers is in the order of the terminations.", "The slab is bare and stoichiometric. A learned potential (PET-OMat) chose its cut and starting positions, from which r²SCAN relaxed it, with its middle held. A reconstruction may have been missed, and no other thickness was tried.", "The values leave out spin–orbit coupling.", "The remaining notes are on the crystal's structure and ground state.", "Tb is calculated as trivalent, with its 4f electrons held in the core, so their moment and levels are left out. Its PAW file is pslibrary's, regenerated with an added f projector that was set by agreement with VASP.", "The ground state's values with spin–orbit coupling are our DFT code's without it, plus the changes that VASP finds in r²SCAN, since our DFT code can't add it with our PAW files that hold 4f electrons in the core."], "values": {"mean_surface_energy_J_per_m2": 1.21, "work_function_eV": [3.48, 4.27], "mean_tensile_surface_stress_averaged_over_directions_N_per_m": 0.8, "outer_atoms_move_out_from_slab_middle_A": [{"Au": -0.36}, {"Au": -0.79}]}, "structure": {"cell": {"a": 4.429, "c": 7.402}, "sites": [["Tb", "2a", 0, 0, 0], ["Au", "2b", "1/3", "2/3", 0.215], ["Ge", "2b", "1/3", "2/3", 0.791]], "relaxed_in": "r²SCAN", "starting_structure": "a calculated one from the Materials Project", "slab": {"atoms": 60, "thickness_A": 13.3, "surface_cell": {"a": 8.86, "b": 10.66, "gamma": 90.0}}}, "ground_state": {"method": "r²SCAN", "program": "our DFT code", "energy_above_hull_meV_per_atom": 0, "magnetic_order_without_4f_moments": "none"}, "notes_on_the_results": {"notes": ["Another cut of this face gives 1.16 J/m², as the mean of its two sides."]}, "run_times": {"this_property": ["The learned potential PET-OMat, first guess at the structure, which DFT may not use (6 atoms): 12 s on 4 vCPUs (AMD EPYC).", "The learned potential PET-OMat, screening and relaxations of candidate slabs, 3 runs (at most 112 atoms): from 32 s (1 face) to 3.6 min (12 faces) on 16 vCPUs (AMD EPYC), summing to 4.8 min.", "Our DFT code, r²SCAN relaxation in a fixed cell, 6 runs (cell with vacuum): from 20 s (12 atoms, 81 k-points, 4 steps) to 6.8 min (60 atoms, 20 k-points, 6 steps) on 16 vCPUs (Intel Xeon), summing to 15 min.", "Our DFT code, r²SCAN single point, 7 runs: from 50 s (12 atoms, 936 k-points) to 7.5 min (60 atoms, 42 k-points, cell with vacuum) on 16 vCPUs (Intel Xeon), summing to 18 min.", "Our DFT code, r²SCAN single point, 4 runs: from 25 s (6 atoms, 1,521 k-points) to 3.1 min (6 atoms, 1,950 k-points) on 4 vCPUs (Intel Xeon), summing to 6.2 min.", "Together these used 10 vCPU-hours.", "These runs were for 6 cuts of its faces together."]}}